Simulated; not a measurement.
{"material": "amorphous Zr₀.₆Ga₀.₄O₁.₈ on Si", "family": "amorphous insulators on silicon, germanium and other cubic channels", "design": {"channel": "Si", "host": "Zr", "guest": "Ga", "share": 0.4, "nitrogen": 0}, "what": "one periodic stack of amorphous Zr₀.₆Ga₀.₄O₁.₈ and Si(001), with two interfaces", "formula": "Ga16Zr24O88Si88", "method": "A stack is periodic, with two abrupt interfaces on Si(001), and has no native oxide, interlayer, hydrogen or fixed charge. The insulator has just enough extra anions to take the electrons of the faces' cut bonds. The insulator was melted and quenched between the faces by the learned potential PET-MAD, with every mass set to 25 u, under restraints that keep the channel whole, its back bonds free of anions, the anions apart and the film unpolarised. Then r²SCAN relaxed it for up to about eight steps at one k-point, with the channel's inner planes held, and lined up the two sides by the potentials at their atoms. The insulator's edges are medians over 6 cells of the glass alone, which PET-MAD quenched and r²SCAN relaxed. They are from PBE0 with 1/ε∞ of exact exchange, in one snapshot of PET-MAD's zero-point and 300 K vibrations. The channel's edges are HSE06's at r²SCAN's lattice, with the valence edge raised as spin–orbit coupling raises r²SCAN's. The code is our DFT code, but for the channel's lattice and spin–orbit shift and the glass's ε∞, which are VASP's.", "check_against_measurements": {"summary": "This method failed its check, against internal photoemission from one group on 12 channels and photoemission from seven groups on silicon. Between channels, a change in the insulator's conduction edge over the channel's valence edge was 0.68 eV off (root mean square), where 0.5 was allowed and predicting no change gives 0.70. A change of insulator was 0.69 eV off for electrons, against 0.64, and 0.87 for holes, against 0.92. Without silica, both were about twice as far off as predicting no change. Against internal photoemission, the conduction edges of insulators other than silica lay 0.5 eV too low on silicon, on average, and 0.5 eV too high on germanium. Barriers for holes were 0.7 eV too high on average, and Al₂O₃'s and HfO₂'s on silicon 0.9 to 2.3 eV too high. Nine of the alloy channels weren't compared, SiGe among them. The channel's gap, which the barrier for electrons subtracts, is unchecked, as are the density, the permittivity and the bonds.", "properties": {}}, "caveats": ["The potential feels no long-range field, and it sets where the ions near the interface end up, and so the interface's dipole. Melting eight pairs again in r²SCAN moved their mean barriers by up to 0.7 eV, and the standard errors leave that out.", "A stack has a gap if r²SCAN gives it over 0.3 eV at its one k-point. The others are averaged in, and the mean is unsound if they are the majority.", "By our own rule, a cell is partly crystallised if its cations' strongest Bragg peak is over half a perfect crystal's. Glassy ones have 0.15 to 0.4 of it, and some lie between.", "The hybrid's gaps of these glasses can miss those of real films by about 2 eV either way. Silica's is 9.9 eV against a measured 8.9 (Afanas'ev and Stesmans, 2000)."], "why_null": "On silicon, melts by this potential put the conduction edges of Al₂O₃, AlN and ZrO₂ 0.9 to 1.7 eV below those from internal photoemission, so such melts' barriers are left null where the cations are mostly Al or mostly Zr.", "against_photoemission": "This very pair wasn't compared. In the check's ZrO₂ on Si, the insulator's conduction edge over the channel's valence edge is 0.57 eV below the median of 3 series of measurements (whose values span 1.0 eV), and the barrier for holes is 0.30 eV above the median of 3 series of measurements (whose values span 0.6 eV). This design may miss by another amount.", "this_stack": {"electron_barrier_ev": null, "hole_barrier_ev": null, "r2scan_gap_at_one_k_point_ev": 0.861}, "mean_of_all_stacks": {"electron_barrier_ev": null, "hole_barrier_ev": null, "percent_with_a_gap": 100.0}, "partly_crystallised": false, "strongest_bragg_peak_of_the_cations": 0.264, "mean_atom_of_the_channel_faces": {"bonds_to_insulator_anions": 2.062, "bonds_to_insulator_cations": 0.0, "bonds_along_the_face": 0.0, "share_with_under_four_bonds": 0.0}, "largest_force_left_ev_angstrom": 0.136, "quench_ps": 13.8, "structure_from_learned_potential": {"lattice_angstrom": [[10.88, 0.0, 0.0], [0.0, 10.88, 0.0], [0.0, 0.0, 31.531]], "sites_fractional": [["Si", 0.0208, 0.0134, 0.4322], ["Si", 0.2269, 0.2218, 0.4324], ["Si", 0.9548, 0.4482, 0.435], ["Si", 0.2552, 0.7601, 0.4394], ["Si", 0.5395, 0.0575, 0.4401], ["Si", 0.7489, 0.2506, 0.4226], ["Si", 0.5201, 0.5119, 0.4376], ["Si", 0.7314, 0.7178, 0.436], ["Si", 0.1163, 0.3663, 0.3911], ["Si", 0.3823, 0.127, 0.3908], ["Si", 0.1312, 0.873, 0.3898], ["Si", 0.3704, 0.6205, 0.3955], ["Si", 0.6189, 0.3816, 0.3862], ["Si", 0.8779, 0.1161, 0.3869], ["Si", 0.6246, 0.8802, 0.3979], ["Si", 0.8722, 0.6139, 0.3914], ["Si", 0.9988, 0.2464, 0.3445], ["Si", 0.2552, 0.0002, 0.3464], ["Si", 0.9998, 0.7462, 0.3479], ["Si", 0.2463, 0.4983, 0.3488], ["Si", 0.4971, 0.2517, 0.3447], ["Si", 0.7458, 0.992, 0.3469], ["Si", 0.4968, 0.7529, 0.3506], ["Si", 0.7497, 0.5011, 0.3442], ["Si", 0.125, 0.125, 0.3019], ["Si", 0.375, 0.375, 0.3019], ["Si", 0.125, 0.625, 0.3019], ["Si", 0.375, 0.875, 0.3019], ["Si", 0.625, 0.125, 0.3019], ["Si", 0.875, 0.375, 0.3019], ["Si", 0.625, 0.625, 0.3019], ["Si", 0.875, 0.875, 0.3019], ["Si", 0.0, 0.0, 0.2588], ["Si", 0.25, 0.25, 0.2588], ["Si", 0.0, 0.5, 0.2588], ["Si", 0.25, 0.75, 0.2588], ["Si", 0.5, 0.0, 0.2588], ["Si", 0.75, 0.25, 0.2588], ["Si", 0.5, 0.5, 0.2588], ["Si", 0.75, 0.75, 0.2588], ["Si", 0.125, 0.375, 0.2156], ["Si", 0.375, 0.125, 0.2156], ["Si", 0.125, 0.875, 0.2156], ["Si", 0.375, 0.625, 0.2156], ["Si", 0.625, 0.375, 0.2156], ["Si", 0.875, 0.125, 0.2156], ["Si", 0.625, 0.875, 0.2156], ["Si", 0.875, 0.625, 0.2156], ["Si", 0.0, 0.25, 0.1725], ["Si", 0.25, 0.0, 0.1725], ["Si", 0.0, 0.75, 0.1725], ["Si", 0.25, 0.5, 0.1725], ["Si", 0.5, 0.25, 0.1725], ["Si", 0.75, 0.0, 0.1725], ["Si", 0.5, 0.75, 0.1725], ["Si", 0.75, 0.5, 0.1725], ["Si", 0.125, 0.125, 0.1294], ["Si", 0.375, 0.375, 0.1294], ["Si", 0.125, 0.625, 0.1294], ["Si", 0.375, 0.875, 0.1294], ["Si", 0.625, 0.125, 0.1294], ["Si", 0.875, 0.375, 0.1294], ["Si", 0.625, 0.625, 0.1294], ["Si", 0.875, 0.875, 0.1294], ["Si", 0.0004, 0.0015, 0.0842], ["Si", 0.2465, 0.2505, 0.0853], ["Si", 0.005, 0.4951, 0.0858], ["Si", 0.2463, 0.7549, 0.0827], ["Si", 0.4967, 0.0015, 0.0852], ["Si", 0.7543, 0.2451, 0.086], ["Si", 0.4931, 0.5081, 0.0887], ["Si", 0.7516, 0.7489, 0.0889], ["Si", 0.121, 0.3688, 0.0397], ["Si", 0.366, 0.1215, 0.0408], ["Si", 0.115, 0.8748, 0.0365], ["Si", 0.3806, 0.6324, 0.041], ["Si", 0.613, 0.3715, 0.0511], ["Si", 0.8908, 0.1373, 0.0393], ["Si", 0.631, 0.8746, 0.0463], ["Si", 0.875, 0.6233, 0.0469], ["Si", 0.0254, 0.2408, 0.9756], ["Si", 0.2238, 0.0211, 0.9936], ["Si", 0.9662, 0.753, 0.996], ["Si", 0.2735, 0.484, 0.0016], ["Si", 0.4757, 0.2751, 0.0044], ["Si", 0.7754, 0.9831, 0.0057], ["Si", 0.5403, 0.7314, 0.9995], ["Si", 0.7248, 0.5094, 0.0121], ["O", 0.8643, 0.9411, 0.8929], ["Zr", 0.9802, 0.8026, 0.6138], ["O", 0.1255, 0.1298, 0.7399], ["O", 0.5012, 0.2784, 0.5612], ["O", 0.827, 0.0626, 0.746], ["O", 0.4631, 0.1715, 0.7976], ["O", 0.9448, 0.0151, 0.8143], ["Ga", 0.8774, 0.1083, 0.596], ["Zr", 0.0877, 0.523, 0.9191], ["O", 0.098, 0.1061, 0.8914], ["Zr", 0.963, 0.175, 0.7692], ["O", 0.913, 0.5146, 0.8903], ["Zr", 0.7716, 0.3756, 0.8368], ["O", 0.6338, 0.7072, 0.5493], ["Zr", 0.5814, 0.0311, 0.5744], ["O", 0.1959, 0.9639, 0.5288], ["Zr", 0.9292, 0.1019, 0.8732], ["O", 0.6531, 0.9906, 0.7985], ["Ga", 0.9268, 0.7425, 0.7118], ["Ga", 0.6654, 0.1186, 0.7534], ["Zr", 0.7292, 0.8692, 0.9211], ["O", 0.6337, 0.3363, 0.6428], ["O", 0.1545, 0.7192, 0.4783], ["Ga", 0.7732, 0.5306, 0.9225], ["O", 0.6735, 0.9563, 0.527], ["Zr", 0.709, 0.9488, 0.6677], ["O", 0.1253, 0.1162, 0.4454], ["O", 0.8926, 0.9324, 0.582], ["O", 0.2302, 0.5528, 0.959], ["O", 0.8885, 0.3002, 0.7273], ["O", 0.0866, 0.4152, 0.762], ["O", 0.8472, 0.6611, 0.6], ["Ga", 0.652, 0.3148, 0.5812], ["O", 0.7848, 0.7643, 0.8146], ["O", 0.3973, 0.0725, 0.8762], ["O", 0.9788, 0.8339, 0.7582], ["Ga", 0.6688, 0.6202, 0.5949], ["O", 0.2648, 0.5089, 0.5338], ["Zr", 0.2063, 0.4078, 0.8093], ["O", 0.3721, 0.7968, 0.8646], ["O", 0.2807, 0.2697, 0.4773], ["O", 0.6605, 0.8931, 0.6116], ["O", 0.9076, 0.1966, 0.9423], ["O", 0.4737, 0.0559, 0.4868], ["O", 0.2939, 0.956, 0.9537], ["O", 0.9242, 0.2571, 0.8276], ["O", 0.6973, 0.3939, 0.8961], ["O", 0.8508, 0.8575, 0.9827], ["Zr", 0.5753, 0.097, 0.8441], ["Zr", 0.7234, 0.2412, 0.9387], ["Ga", 0.5562, 0.4858, 0.672], ["O", 0.803, 0.7539, 0.4793], ["O", 0.2304, 0.7169, 0.792], ["O", 0.3551, 0.8393, 0.4663], ["Zr", 0.3099, 0.0888, 0.7748], ["O", 0.4749, 0.4454, 0.4807], ["Ga", 0.8738, 0.665, 0.8539], ["O", 0.8464, 0.3458, 0.4474], ["O", 0.6153, 0.2453, 0.7174], ["O", 0.6521, 0.1587, 0.4483], ["O", 0.6218, 0.4727, 0.8091], ["O", 0.6387, 0.6172, 0.9884], ["O", 0.7766, 0.4296, 0.9705], ["O", 0.8767, 0.8442, 0.6676], ["O", 0.5315, 0.8045, 0.9534], ["Ga", 0.2344, 0.1018, 0.8613], ["O", 0.239, 0.2668, 0.5687], ["O", 0.9991, 0.6699, 0.9554], ["Zr", 0.7706, 0.815, 0.5376], ["O", 0.7238, 0.1653, 0.8797], ["O", 0.73, 0.4631, 0.5755], ["O", 0.8649, 0.457, 0.6625], ["O", 0.5671, 0.091, 0.6373], ["Ga", 0.3816, 0.7719, 0.8066], ["O", 0.0257, 0.7352, 0.855], ["Zr", 0.5322, 0.3661, 0.7682], ["O", 0.2242, 0.2218, 0.8184], ["Zr", 0.4703, 0.214, 0.6697], ["O", 0.4208, 0.3886, 0.6752], ["O", 0.3972, 0.9907, 0.5668], ["O", 0.8192, 0.0968, 0.6549], ["Zr", 0.706, 0.6236, 0.7736], ["O", 0.372, 0.4291, 0.7868], ["O", 0.0657, 0.3609, 0.9474], ["Ga", 0.3567, 0.9547, 0.5079], ["O", 0.5868, 0.6219, 0.6435], ["O", 0.1275, 0.1293, 0.9782], ["O", 0.0513, 0.1261, 0.5931], ["O", 0.1108, 0.338, 0.6704], ["O", 0.4046, 0.9254, 0.7753], ["O", 0.1699, 0.4814, 0.8645], ["Zr", 0.0993, 0.3076, 0.6043], ["O", 0.043, 0.644, 0.6835], ["Zr", 0.3656, 0.3549, 0.5235], ["Zr", 0.7956, 0.2812, 0.671], ["O", 0.9745, 0.9476, 0.4762], ["O", 0.2781, 0.143, 0.6453], ["O", 0.5322, 0.7244, 0.7834], ["O", 0.2053, 0.9808, 0.8186], ["O", 0.8356, 0.5349, 0.8149], ["O", 0.3517, 0.1914, 0.7222], ["O", 0.5827, 0.0025, 0.716], ["O", 0.6238, 0.6172, 0.448], ["Zr", 0.2194, 0.0352, 0.5922], ["O", 0.1418, 0.8928, 0.6184], ["O", 0.6758, 0.2427, 0.8005], ["O", 0.7275, 0.163, 0.572], ["O", 0.5574, 0.2371, 0.963], ["O", 0.7237, 0.817, 0.7366], ["O", 0.0371, 0.4753, 0.5792], ["Zr", 0.0975, 0.8275, 0.8085], ["O", 0.7121, 0.034, 0.9613], ["O", 0.6066, 0.5012, 0.7287], ["O", 0.5933, 0.945, 0.8856], ["O", 0.0289, 0.7434, 0.5484], ["O", 0.0109, 0.4883, 0.481], ["O", 0.8991, 0.2885, 0.6126], ["Ga", 0.5673, 0.8771, 0.7577], ["Zr", 0.4192, 0.9016, 0.91], ["Ga", 0.8803, 0.4858, 0.6034], ["O", 0.7516, 0.6885, 0.9024], ["Ga", 0.0809, 0.8571, 0.5072], ["O", 0.8602, 0.5989, 0.7358], ["Zr", 0.9964, 0.4813, 0.7095], ["Ga", 0.1991, 0.209, 0.6933], ["O", 0.3765, 0.3783, 0.9892], ["Zr", 0.104, 0.5753, 0.5241], ["Ga", 0.8269, 0.9056, 0.7816]]}, "structure_after_r2scan": {"lattice_angstrom": [[10.88, 0.0, 0.0], [0.0, 10.88, 0.0], [0.0, 0.0, 31.531]], "sites_fractional": [["Si", 0.0219, 0.0137, 0.4305], ["Si", 0.2253, 0.2235, 0.4297], ["Si", 0.9546, 0.4514, 0.4331], ["Si", 0.2551, 0.7657, 0.4365], ["Si", 0.54, 0.0612, 0.4392], ["Si", 0.7503, 0.2532, 0.4212], ["Si", 0.5237, 0.5135, 0.4352], ["Si", 0.7321, 0.7211, 0.4358], ["Si", 0.1152, 0.3691, 0.3901], ["Si", 0.3827, 0.1289, 0.3902], ["Si", 0.1294, 0.8738, 0.388], ["Si", 0.3712, 0.6221, 0.3952], ["Si", 0.6206, 0.3827, 0.3849], ["Si", 0.878, 0.1168, 0.3866], ["Si", 0.6254, 0.8829, 0.3985], ["Si", 0.8714, 0.6169, 0.3912], ["Si", 0.9989, 0.2465, 0.344], ["Si", 0.2558, 0.0011, 0.3457], ["Si", 0.999, 0.7456, 0.3469], ["Si", 0.2471, 0.4995, 0.3482], ["Si", 0.4982, 0.2522, 0.3441], ["Si", 0.746, 0.9928, 0.3467], ["Si", 0.4982, 0.7547, 0.3503], ["Si", 0.751, 0.5025, 0.3436], ["Si", 0.125, 0.125, 0.3019], ["Si", 0.375, 0.375, 0.3019], ["Si", 0.125, 0.625, 0.3019], ["Si", 0.375, 0.875, 0.3019], ["Si", 0.625, 0.125, 0.3019], ["Si", 0.875, 0.375, 0.3019], ["Si", 0.625, 0.625, 0.3019], ["Si", 0.875, 0.875, 0.3019], ["Si", 0.0, 0.0, 0.2588], ["Si", 0.25, 0.25, 0.2588], ["Si", 0.0, 0.5, 0.2588], ["Si", 0.25, 0.75, 0.2588], ["Si", 0.5, 0.0, 0.2588], ["Si", 0.75, 0.25, 0.2588], ["Si", 0.5, 0.5, 0.2588], ["Si", 0.75, 0.75, 0.2588], ["Si", 0.125, 0.375, 0.2156], ["Si", 0.375, 0.125, 0.2156], ["Si", 0.125, 0.875, 0.2156], ["Si", 0.375, 0.625, 0.2156], ["Si", 0.625, 0.375, 0.2156], ["Si", 0.875, 0.125, 0.2156], ["Si", 0.625, 0.875, 0.2156], ["Si", 0.875, 0.625, 0.2156], ["Si", 0.0, 0.25, 0.1725], ["Si", 0.25, 0.0, 0.1725], ["Si", 0.0, 0.75, 0.1725], ["Si", 0.25, 0.5, 0.1725], ["Si", 0.5, 0.25, 0.1725], ["Si", 0.75, 0.0, 0.1725], ["Si", 0.5, 0.75, 0.1725], ["Si", 0.75, 0.5, 0.1725], ["Si", 0.125, 0.125, 0.1294], ["Si", 0.375, 0.375, 0.1294], ["Si", 0.125, 0.625, 0.1294], ["Si", 0.375, 0.875, 0.1294], ["Si", 0.625, 0.125, 0.1294], ["Si", 0.875, 0.375, 0.1294], ["Si", 0.625, 0.625, 0.1294], ["Si", 0.875, 0.875, 0.1294], ["Si", 0.0014, 0.0016, 0.0828], ["Si", 0.2481, 0.2499, 0.0847], ["Si", 0.0056, 0.4946, 0.0849], ["Si", 0.2476, 0.7545, 0.0821], ["Si", 0.4975, 0.0006, 0.0845], ["Si", 0.7552, 0.2448, 0.0852], ["Si", 0.4947, 0.5079, 0.0881], ["Si", 0.7515, 0.7486, 0.0879], ["Si", 0.1261, 0.3712, 0.0381], ["Si", 0.3685, 0.1214, 0.0395], ["Si", 0.1173, 0.8743, 0.0345], ["Si", 0.3831, 0.6335, 0.0396], ["Si", 0.6153, 0.372, 0.05], ["Si", 0.889, 0.1368, 0.0361], ["Si", 0.6312, 0.8744, 0.0443], ["Si", 0.8748, 0.6223, 0.0452], ["Si", 0.0297, 0.2439, 0.9795], ["Si", 0.2261, 0.0229, 0.9917], ["Si", 0.9675, 0.7508, 0.9943], ["Si", 0.2802, 0.4831, 0.0004], ["Si", 0.4792, 0.2751, 0.0035], ["Si", 0.7761, 0.9801, 0.0033], ["Si", 0.5416, 0.7321, 0.9971], ["Si", 0.7242, 0.5099, 0.0099], ["O", 0.8616, 0.9433, 0.8881], ["Zr", 0.9831, 0.7948, 0.6138], ["O", 0.1304, 0.1399, 0.7363], ["O", 0.5195, 0.2632, 0.5538], ["O", 0.8318, 0.0662, 0.7405], ["O", 0.4677, 0.175, 0.794], ["O", 0.9438, 0.0147, 0.8105], ["Ga", 0.8872, 0.1082, 0.5897], ["Zr", 0.0927, 0.519, 0.919], ["O", 0.1034, 0.0985, 0.8861], ["Zr", 0.9639, 0.1716, 0.7665], ["O", 0.9196, 0.5175, 0.8868], ["Zr", 0.7741, 0.3739, 0.8337], ["O", 0.6312, 0.7115, 0.545], ["Zr", 0.5741, 0.0614, 0.5569], ["O", 0.1906, 0.9668, 0.5278], ["Zr", 0.9322, 0.1059, 0.8738], ["O", 0.6551, 0.9889, 0.7923], ["Ga", 0.8925, 0.7568, 0.7077], ["Ga", 0.6709, 0.1163, 0.7477], ["Zr", 0.7313, 0.8694, 0.9189], ["O", 0.6457, 0.3363, 0.6382], ["O", 0.1586, 0.7236, 0.4766], ["Ga", 0.7805, 0.5315, 0.9201], ["O", 0.6703, 0.97, 0.5143], ["Zr", 0.6964, 0.9649, 0.6515], ["O", 0.1269, 0.116, 0.4437], ["O", 0.8979, 0.9321, 0.5779], ["O", 0.2366, 0.549, 0.9567], ["O", 0.9019, 0.3057, 0.7238], ["O", 0.0976, 0.448, 0.7566], ["O", 0.8489, 0.6601, 0.5958], ["Ga", 0.6661, 0.3139, 0.5774], ["O", 0.7835, 0.7616, 0.8139], ["O", 0.4016, 0.0756, 0.8715], ["O", 0.9726, 0.8359, 0.753], ["Ga", 0.6739, 0.6204, 0.5888], ["O", 0.2706, 0.5052, 0.5299], ["Zr", 0.2098, 0.4185, 0.8059], ["O", 0.3716, 0.8062, 0.8595], ["O", 0.2789, 0.2722, 0.475], ["O", 0.6571, 0.9135, 0.5943], ["O", 0.9069, 0.1944, 0.9356], ["O", 0.471, 0.0667, 0.487], ["O", 0.2961, 0.9613, 0.9504], ["O", 0.9277, 0.256, 0.8245], ["O", 0.7034, 0.3967, 0.8925], ["O", 0.854, 0.856, 0.9795], ["Zr", 0.579, 0.0947, 0.8408], ["Zr", 0.726, 0.2435, 0.9364], ["Ga", 0.562, 0.4848, 0.6671], ["O", 0.8028, 0.7592, 0.4792], ["O", 0.2316, 0.7304, 0.7852], ["O", 0.3528, 0.8542, 0.4615], ["Zr", 0.3144, 0.0972, 0.7702], ["O", 0.4803, 0.4417, 0.4779], ["Ga", 0.8806, 0.6647, 0.852], ["O", 0.8473, 0.3485, 0.4462], ["O", 0.6166, 0.2417, 0.7121], ["O", 0.6504, 0.1646, 0.4473], ["O", 0.6237, 0.4692, 0.8058], ["O", 0.6383, 0.6166, 0.9854], ["O", 0.7777, 0.4306, 0.9677], ["O", 0.8518, 0.851, 0.6601], ["O", 0.5309, 0.8028, 0.9499], ["Ga", 0.2395, 0.1079, 0.8565], ["O", 0.2518, 0.2672, 0.5675], ["O", 0.0025, 0.6679, 0.9533], ["Zr", 0.7594, 0.8329, 0.5359], ["O", 0.7198, 0.1704, 0.8755], ["O", 0.7361, 0.464, 0.5698], ["O", 0.8692, 0.4615, 0.6586], ["O", 0.5616, 0.099, 0.6266], ["Ga", 0.3822, 0.782, 0.8018], ["O", 0.0272, 0.7439, 0.8481], ["Zr", 0.5345, 0.3619, 0.7653], ["O", 0.2287, 0.2307, 0.8143], ["Zr", 0.4734, 0.2167, 0.6638], ["O", 0.4246, 0.3889, 0.6614], ["O", 0.3949, 0.9956, 0.5629], ["O", 0.8188, 0.1047, 0.647], ["Zr", 0.706, 0.6237, 0.7727], ["O", 0.3761, 0.4317, 0.7828], ["O", 0.0596, 0.3597, 0.9462], ["Ga", 0.3474, 0.963, 0.5047], ["O", 0.5932, 0.6199, 0.6379], ["O", 0.13, 0.1299, 0.9749], ["O", 0.0585, 0.1316, 0.589], ["O", 0.1185, 0.3476, 0.6657], ["O", 0.409, 0.9323, 0.7686], ["O", 0.1741, 0.4836, 0.8621], ["Zr", 0.1086, 0.3132, 0.6006], ["O", 0.018, 0.6687, 0.6734], ["Zr", 0.3712, 0.3522, 0.5197], ["Zr", 0.8079, 0.2852, 0.6679], ["O", 0.9755, 0.9485, 0.4747], ["O", 0.281, 0.1429, 0.6441], ["O", 0.5313, 0.7275, 0.7783], ["O", 0.208, 0.9908, 0.8118], ["O", 0.8373, 0.5347, 0.8119], ["O", 0.3582, 0.2071, 0.7188], ["O", 0.5914, 0.9953, 0.7076], ["O", 0.6257, 0.6186, 0.4474], ["Zr", 0.2227, 0.0336, 0.5914], ["O", 0.1406, 0.8941, 0.6179], ["O", 0.683, 0.2412, 0.7947], ["O", 0.7433, 0.1664, 0.5641], ["O", 0.5628, 0.2356, 0.9623], ["O", 0.7295, 0.8039, 0.7369], ["O", 0.0441, 0.4783, 0.576], ["Zr", 0.0962, 0.8373, 0.8022], ["O", 0.714, 0.03, 0.9582], ["O", 0.6035, 0.4959, 0.7243], ["O", 0.5948, 0.9447, 0.8817], ["O", 0.043, 0.7415, 0.5494], ["O", 0.0127, 0.4939, 0.4789], ["O", 0.9071, 0.2953, 0.6088], ["Ga", 0.5705, 0.8768, 0.7511], ["Zr", 0.4201, 0.9036, 0.9072], ["Ga", 0.8854, 0.4863, 0.5991], ["O", 0.7591, 0.6893, 0.9004], ["Ga", 0.0773, 0.8571, 0.507], ["O", 0.8565, 0.5997, 0.7321], ["Zr", 0.9968, 0.5008, 0.7056], ["Ga", 0.2046, 0.2214, 0.6906], ["O", 0.3807, 0.3767, 0.9862], ["Zr", 0.1113, 0.5779, 0.5212], ["Ga", 0.8265, 0.9046, 0.782]]}, "definitions": "The barrier for holes is the channel's valence edge less the insulator's, and that for electrons is the insulator's conduction edge less the channel's. By our own rule, the glass's valence edge passes over one filled level for every 20 anions, which in oxides usually puts it 0.2 to 0.7 eV under the highest, and with nitrogen can put it further. Its conduction edge passes over up to as many empty levels that are spread over fewer than ten atoms.", "run_times": ["r²SCAN and HSE06 on the channel's crystal in our DFT code (8 atoms): 26 s on 16 vCPUs (Intel Xeon).", "melt, quench and vibrations of the glass with PET-MAD, 6 runs (112 atoms): 2,018 to 3,136 s each on 4 vCPUs (AMD EPYC).", "r²SCAN relaxation of the glass in our DFT code, 6 runs (112 atoms): 100 to 1,210 s each on 16 vCPUs (AMD EPYC, Intel Xeon).", "levels of the glass in our DFT code, once with HSE06 and twice with dielectric-dependent PBE0, 6 runs (112 atoms): 332 to 694 s each on 16 vCPUs (AMD EPYC, Intel Xeon).", "melt and quench of the insulator on the channel with PET-MAD, 10 runs (216 atoms): 695 to 1,770 s each on 16 vCPUs (AMD EPYC, Intel Xeon).", "r²SCAN relaxation of the stack in our DFT code, 10 runs (216 atoms): 104 to 413 s each on 16 vCPUs (AMD EPYC, Intel Xeon)."]}